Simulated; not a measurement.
{"formula": "La2Zn4Ge3Si", "space_group": "P-4m2", "property": "plasma frequency and Fermi velocity", "method": {"name": "r²SCAN", "program": "The DFT code and BoltzTraP2 26.3.1", "known_error": "In our tests on 28 metals, its plasma frequencies missed the measured ones by 13% in the median and were mostly too high, most of all in the magnets Fe and FeSn, at 1.7 and 2.6 times the measured."}, "notes": ["BoltzTraP2 interpolated the bands from 1680 irreducible k-points. The sums over the Fermi surface are at 300 K, without spin–orbit coupling. The plasma frequency is Drude's, unscreened. All electrons are taken to have one mean free path λ, which isn't calculated. Correlations that make electrons heavier are left out."], "structure": {"cell": {"a": 4.43, "c": 9.99}, "sites": [["La", "2g", 0, 0.5, 0.257], ["Zn", "1a", 0, 0, 0], ["Zn", "1b", 0.5, 0.5, 0], ["Zn", "2g", 0, 0.5, 0.6207], ["Ge", "1c", 0.5, 0.5, 0.5], ["Ge", "2g", 0, 0.5, 0.8661], ["Si", "1d", 0, 0, 0.5]], "relaxed_in": "r²SCAN", "starting_structure": "a calculated one from the Alexandria database"}, "values": {"plasma_frequency_eV": 4.59, "rms_fermi_velocity_1e5_m_per_s": 8.47, "resistivity_times_mean_free_path_1e-16_ohm_m2": 21.3, "lowest_plasma_frequency_eV": 1.61, "highest_plasma_frequency_eV": 5.5, "resistivity_times_mean_free_path_along_best_axis_1e-16_ohm_m2": 15.0, "resistivity_times_mean_free_path_along_worst_axis_1e-16_ohm_m2": 122}, "ground_state": {"method": "r²SCAN", "program": "dft", "energy_above_hull_meV_per_atom": 45, "magnetic_order": "none"}, "notes_on_the_results": {"notes": ["The plasma frequency is 5.50 eV in the ab plane and 1.61 along c, with a root mean square of 4.59. On their own k-mesh, these sums have 0.22 states per eV and atom at the Fermi level.", "The resistivity times λ is 15.0 × 10⁻¹⁶ Ω m² in the ab plane and 122 along c, with a harmonic mean of 21.3."]}, "run_times": {"this_property": ["r²SCAN single point with band energies (10 atoms, 256 k-points, bands at 50 k-points): 25 s on 4 vCPUs (AMD EPYC).", "r²SCAN single point with band energies, 8 runs (10 atoms, 256 k-points): from 15 s (bands at 115 k-points) to 60 s (bands at 1,680 k-points) on 16 vCPUs (AMD EPYC), summing to 3.9 min.", "BoltzTraP2, band interpolation and Boltzmann transport, 5 runs (10 atoms): from 7 s (6 bands, 50 irreducible k-points) to 32 s (6 bands, 1,680 irreducible k-points) on 4 vCPUs (AMD EPYC), summing to 66 s.", "Together these used 69 vCPU-minutes."]}}